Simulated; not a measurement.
{"step": "Ir(C2H4)(Cp)* → Ir(Cp)* + C2H4*", "abbreviations": {"Cp": "cyclopentadienyl, C5H5"}, "face": "Ir(111)", "about": "Part of a network of reactions for the thermal atomic layer deposition of Ir on itself. The slab was cut from the crystal at rev-vdW-DF2's lattice (a = 3.859 Å), and is 11.1 Å thick, with its lowest 67% of atoms held. In rev-vdW-DF2's tests of this slab with Cl, CO and an adatom, a finer k-mesh than the energies' moved an energy of adsorption by up to 0.02 eV (1.0%), a wider cell (where the site was the same) by 0.05 eV (2.3%), and more held layers by 0.06 eV (2.9%), where the percentages are of those energies' mean size.", "method": "Plane-wave PAW DFT in our DFT code. rev-vdW-DF2 made the structures and vibrations, from starts that learned potentials proposed, and r²SCAN+rVV10, optB88-vdW and RPBE are single points on those structures. optB88-vdW is close kin to rev-vdW-DF2, so their agreement shows little, and RPBE has no dispersion, so it binds large fragments too weakly. A star marks what is adsorbed. Each fragment is alone in its cell on a clean face, where a film that grows is crowded and rough. Energies are electronic, with no zero-point energy unless they say so. The slab is Ir96, with its lowest 64 atoms held, in a cell of 1.03 nm² by 30 Å, with a dipole correction. Its k-mesh is 2×2 shifted for structures and 3×3 shifted for energies, which are extrapolated from a Gaussian smearing of 0.2 eV. Each energy had a search for lower electronic states. rev-vdW-DF2's also tested for a magnet, and the other methods have spin only where it found one. Wavenumbers are with the slab held still, so by the reduced mass the stretch of a bond to one of its atoms is too low, by up to about half where that atom is much the lighter. Reactants and products are each at their lowest found, and apart, from runs that aren't among those timed here. Atoms count as bonded within 1.22 times the sum of their covalent radii plus 0.1 Å, and hollows of different stacking aren't told apart.", "search": "The learned potential PET-MAD began 32 scans, and refined the lowest, which it also tried at 24 other places. Another learned potential climbed from 32 copies of the lowest tops. A second search began from a low pose of Ir(C2H4)(Cp)* that DFT had relaxed. DFT tried 3 of the lowest paths, and a lower one may exist. Moves between sites and conformers are taken to be faster than the step. One calculator jumped between all these structures, which is the likely cause of any warning on its trajectory's energy.", "known_errors": ["Against 15 barriers of small molecules on Ru, Rh, Ir and NiAl, derived from measurements (three are those of functionals that match molecular beams, one of them RPBE), the mean absolute error was 0.41 eV (46% of the mean size) in rev-vdW-DF2, 0.50 (55%) in r²SCAN+rVV10, 0.35 (39%) in optB88-vdW and 0.16 (18%) in RPBE. On average rev-vdW-DF2 put the 7 from the gas 0.56 eV (77%) too low, the 5 splittings on the surface 0.29 eV (31%) too low and the 3 recombinations 0.28 eV (22%) too high. In rev-vdW-DF2, 29 differences between them of over 0.2 eV (0.87 on average) were 58% off, and 86% had the right sign. So rev-vdW-DF2 missed our pass mark (0.2 eV and 25%, with differences under 50% off and 85% right in sign). RPBE met it. Trends between faces are barely tested. No measured case had a halogen, a precursor or a large ligand, or was on Mo or a silicide.", "In all 26 whole reactions that were checked against tabulated enthalpies (of metal halides, carbonyls and RuO₄), all four methods put the way from the gaseous precursor to the film too far uphill, by a mean 1.6 to 1.9 eV a molecule (47% to 57% of the mean size). Their spread doesn't show this error, and how it's shared among the steps is unknown.", "A random 162 steps were searched again on PET-MAD alone, about three times as hard and from another seed. In rev-vdW-DF2 its top was over 0.1 eV lower (about 14% of a typical barrier) in 24, and that much higher in 11. Only 10 of the lower ones were converged saddles that lead to the products, and those were at most 0.5 eV lower.", "As a test of the program alone, VASP made r²SCAN+rVV10 single points on the same structures for 1099 steps of smaller fragments without spin. Its barriers differed from our DFT code's by a mean 0.004 eV (0.6% of their mean size), and by at most 0.03."], "outcome": "The top is a saddle that was converged on DFT's forces, with a negative curvature along its mode. DFT relaxations from its two sides gave the structures before and after it. Those could stop at 0.05 eV/Å, so either may be a shelf and no true minimum.", "top_above_the_reactants_eV": {"rev-vdW-DF2": 1.02, "r²SCAN+rVV10": 1.09, "optB88-vdW": 0.99, "RPBE": 0.76, "range": "0.33 eV, 34% of their mean size (0.10 eV without RPBE)"}, "reaction_energy_eV": {"rev-vdW-DF2": -0.29, "r²SCAN+rVV10": -0.25, "optB88-vdW": -0.37, "RPBE": -0.8, "range": "0.55 eV, 129% of their mean size (0.12 eV without RPBE)", "signs": "agree"}, "rates": {"about": "By transition-state theory, at kT/h over the highest in free energy of the top and the two sides, with no tunnelling, diffusion or count of equivalent paths. Where two fragments meet, a constant is per site, and is to be multiplied by both coverages. The adsorbate's atoms vibrate harmonically on a rigid slab, with imaginary modes and those under 50 cm⁻¹ raised to that, which understates the entropy of what is loosely bound.", "°C": [200, 300, 400], "forward": {"rev-vdW-DF2_zero_point_change_to_the_top_eV": -0.07, "rev-vdW-DF2_prefactor_over_the_top_at_300_°C_per_s": "4.1e+13", "log10_rate_constant_per_s": {"rev-vdW-DF2": [3.3, 5.2, 6.5], "r²SCAN+rVV10": [2.6, 4.6, 6.0], "optB88-vdW": [3.7, 5.5, 6.7], "RPBE": [6.2, 7.6, 8.5], "range": [3.6, 3.0, 2.5], "range_without_RPBE": [1.1, 0.9, 0.7]}}, "backward": {"rev-vdW-DF2_zero_point_change_to_the_top_eV": -0.09, "rev-vdW-DF2_prefactor_over_the_top_at_300_°C_per_s": "1.7e+12", "log10_rate_constant_per_s": {"rev-vdW-DF2": [-0.9, 1.4, 3.1], "r²SCAN+rVV10": [-1.2, 1.2, 2.9], "optB88-vdW": [-1.4, 1.0, 2.7], "RPBE": [-3.4, -0.7, 1.3], "range": [2.5, 2.1, 1.8], "range_without_RPBE": [0.5, 0.4, 0.4]}}}, "in_rev-vdW-DF2": {"apart": {"Ir(C2H4)(Cp)*": "Ir to 3 Ir; C to 1 Ir (×4)", "Ir(Cp)*": "Ir to 3 Ir", "C2H4*": "C to 1 Ir (×2)"}, "along_the_path": {"before": {"eV_against_the_top_on_the_structures_mesh": -0.37, "parting_Ir1–C2_Å": 2.14, "bonded": "Ir to 3 Ir; H to 1 Ir; C to 1 Ir"}, "top": {"eV_against_the_top_on_the_structures_mesh": 0.0, "parting_Ir1–C2_Å": 2.56, "bonded": "Ir to 3 Ir; C to 1 Ir (×2)"}, "after": {"eV_against_the_top_on_the_structures_mesh": -1.22, "parting_Ir1–C2_Å": 4.48, "bonded": "Ir to 3 Ir; C to 1 Ir (×2)"}}, "at_the_top": {"bonds_to_the_slab_Å": {"Ir1–Ir(s)": [2.55, 2.58, 2.81], "C2–Ir(s)": [2.21], "C5–Ir(s)": [2.14]}, "own_bonds_Å": {"C2–H4": 1.15, "C2–C5": 1.5, "Ir1–C8": 2.23, "Ir1–C10": 2.24, "C8–C10": 1.42, "Ir1–C12": 2.24, "C10–C12": 1.45, "Ir1–C14": 2.24, "C12–C14": 1.42, "Ir1–C16": 2.2, "C8–C16": 1.44, "C14–C16": 1.44}, "bader_charge_e": 0.13, "bader_charges_e": {"Ir1": 0.32, "C2": -0.26, "C5": -0.09, "C8": -0.07, "C10": -0.09, "C12": -0.09, "C14": -0.07, "C16": -0.09}, "work_function_eV": {"clean": 5.75, "with_it": 4.07}, "d_band_centre_of_the_bonded_atoms_when_clean_eV": -2.13, "largest_move_of_a_slab_atom_Å": 0.12, "wavenumbers_cm-1": "470i 39 55 55 92 98 131 173 242 293 301 333 366 384 489 537 550 660 793 800 802 806 842 853 880 896 921 968 997 1000 1032 1039 1040 1093 1114 1240 1324 1329 1333 1375 1381 1409 2482 2916 2968 3001 3123 3129 3138 3146 3151", "structure_Å": "Ir1 0.00 0.00 2.12; C2 -1.86 -1.75 2.18; H3 -1.83 -1.17 3.12; H4 -2.99 -1.71 2.01; C5 -1.32 -3.15 2.16; H6 -0.34 -3.24 2.66; H7 -2.03 -3.87 2.60; C8 0.33 1.66 3.57; H9 0.03 2.68 3.36; C10 -0.45 0.65 4.21; H11 -1.46 0.78 4.59; C12 0.34 -0.57 4.25; H13 0.01 -1.52 4.66; C14 1.60 -0.31 3.65; H15 2.41 -1.03 3.51; C16 1.59 1.06 3.20; H17 2.42 1.57 2.72; Ir(s) -1.12 1.06 0.05; Ir(s) 0.33 -1.38 0.00; Ir(s) 1.61 0.99 0.04; Ir(s) -2.44 -1.33 0.10; Ir(s) -1.11 -3.72 0.12"}}, "doubts": ["Some of these results are doubtful; see the notes after them."], "notes_on_the_results": {"doubts": ["Ir(C2H4)(Cp)* has a ring that lies on the slab, and holds its Ir by only one carbon, so it's well on the way to splitting."]}, "run_times": ["a search for a fragment's poses with the learned potential PET-MAD (113 atoms): 1,219 s on 16 vCPUs (AMD EPYC).", "a search for a step's saddles with the learned potential PET-MAD, 2 runs (113 atoms): 1,259 to 4,706 s each on 16 vCPUs (AMD EPYC, Intel Xeon).", "rev-vdW-DF2 search for a saddle and its ends in our DFT code, with the learned potential PET-MAD choosing the steps, 3 runs (113 atoms): 1,323 to 9,494 s each on 16 vCPUs (AMD EPYC).", "rev-vdW-DF2 relaxation of a slab in our DFT code (96 atoms): 58 s on 16 vCPUs (AMD EPYC).", "rev-vdW-DF2 single point on a slab in our DFT code, with a search for lower electronic states, 3 runs (96 to 113 atoms): 37 to 725 s each on 16 vCPUs (AMD EPYC).", "r²SCAN+rVV10 single point on a slab in our DFT code, with a search for lower electronic states, 2 runs (96 to 113 atoms): 276 to 349 s each on 16 vCPUs (AMD EPYC).", "optB88-vdW single point on a slab in our DFT code, with a search for lower electronic states, 2 runs (96 to 113 atoms): 70 to 119 s each on 16 vCPUs (AMD EPYC).", "RPBE single point on a slab in our DFT code, with a search for lower electronic states, 2 runs (96 to 113 atoms): 52 to 90 s each on 16 vCPUs (AMD EPYC).", "searches for saddles and their ends with a learned potential, and not DFT (113 atoms): 24 s on one shared H100.", "rev-vdW-DF2 force constants of an adsorbate by finite differences in our DFT code, 3 runs (113 atoms): 1,246 to 1,662 s each on 16 vCPUs (AMD EPYC)."]}